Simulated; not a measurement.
{"reaction": "ZnMe(NEtMe) → ZnMe(NHMe) + C2H4", "what": "Loss of an alkene from NEtMe in (ethylmethylamido)(methyl)zinc, in the gas", "ligands": {"Me": "methyl", "NEtMe": "ethylmethylamido", "NHMe": "methylamido"}, "about": "Each species is calculated as one uncharged molecule in vacuum, in its lowest form found, whatever its form in a real solid, liquid or vapour. Molecules are chosen to fill series, and some have never been made.", "series": ["Loss of an alkene from X in ZnMeX, in the gas", "Loss of an alkene from NEtMe in Zn(NEtMe)Z, in the gas"], "method": {"program": "The DFT code, in Gaussian basis sets, with all electrons and scalar relativity (X2C).", "structures": "Shapes, conformers and spins were searched with the learned potential OrbMol-v2. The lowest few of each spin were then relaxed in PBE0-D3(BJ), which also gave the harmonic vibrations. That used x2c-TZVPPall on C and H, and the energies' basis on other atoms.", "energies": "Single points on those structures, each with a search for lower electronic states, in x2c-TZVPPall (quadruple zeta from K on) with added diffuse functions, and with no counterpoise correction. Open shells are unrestricted, and so is a singlet where that lowers it. Each species has the spin that is lowest in ωB97M-V, which is the main method. ωB97M(2) is a double hybrid.", "CCSD(T)": "On restricted Hartree–Fock orbitals, in x2c-TZVPPall, plus MP2's change on going to x2c-QZVPPall with added diffuse functions. Hf to Hg instead have cc-pwCVTZ-PP and cc-pwCVQZ-PP, with core potentials. The valence is correlated, with any shells just under it, and the rest is frozen. It isn't extrapolated to a complete basis.", "thermal_terms": "An ideal gas at 1 bar, of rigid rotors with PBE0-D3(BJ)'s unscaled harmonic vibrations. The entropy of modes under about 100 cm⁻¹ is damped by Grimme's formula. Only one conformer counts, so entropies and free energies of floppy molecules are rough. All the methods share these terms, and the spin–orbit shift.", "charges_and_bond_orders": "Intrinsic charges and spin populations come from the DFT code's own form of intrinsic atomic orbitals, and bond orders are Wiberg–Mayer indices in similar orbitals.", "spin_orbit_coupling": "Only degenerate radicals' first-order lowering is counted, from their PBE0 orbitals, or for a free atom from the DFT code's built-in PBE atom."}, "check_against_measurements": "This kind of step is unchecked, as the check had no such case. On 16 measured enthalpies of reductive elimination (of H2, CH4, SiH4 or a halogen, mostly from groups 13 and 14), ωB97M-V is off by a mean of 11 kJ/mol (3.7%), and passes the marks that were set beforehand.", "check_of_the_search": "Of 139 random reactions that were searched again, with 2.5 times the effort and other random starts, 0 of 263 species and 2 of 32 saddles came out over 4 kJ/mol lower. The largest fall in a barrier was 41 kJ/mol (13%). The reaction enthalpies moved by a mean of 0.1 kJ/mol (0.04%). That leaves out 1 whose repeat hadn't ended.", "products_less_reactants": {"enthalpy_at_298_K_kJ_per_mol": {"ωB97M-V": 81.8, "PBE0-D3(BJ)": 96.5, "r²SCAN-D4": 90.3, "ωB97M(2)": 85.8, "CCSD(T)": 82.2}, "agreement": "The 5 values agree on its sign. They span 15 kJ/mol, or 18% of ωB97M-V's.", "its_parts_kJ_per_mol": {"ωB97M-V electronic energy": 91.3, "spin–orbit shift": 0.0, "PBE0-D3(BJ) zero-point energy": -13.9, "heating to 298 K": 4.4}, "PBE0-D3(BJ)_entropy_at_298_K_J_per_mol_K": 172, "ωB97M-V_Gibbs_energy_at_1_bar_kJ_per_mol": {"298 K": 31, "500 K": -5, "700 K": -39}, "D3(BJ)_dispersion's_part_of_PBE0's_value_kJ_per_mol": 10.6}, "barrier": {"path": "One step, in the reactant's spin, in which a hydrogen moves from the alkyl group's second carbon to the ligand's donor atom, whose bond to that group breaks. No other mechanism was searched, and one may be faster.", "search": "It's the lowest found in 24 tries with the learned potential OrbMol-v2, refined in PBE0-D3(BJ). Only the potential's own saddle, which lies close by, was followed downhill to both sides.", "check_against_measurements": "This kind of step is unchecked, as the check had no such case. A check on 9 measured activation energies (of β-hydride elimination from alkyls of B, Al and Ga, and of the decay of SiH4, Si2H6 and GeH4) missed its marks, as only 5 gave a saddle in PBE0. With ωB97M-V added for such saddles, 9 of the same cases give one, and ωB97M-V is off by a mean of 10 kJ/mol (6.3%), and most on Si2H6, whose saddle lies under its products. Its changes between like molecules are 83% off, and too few are clear for a verdict.", "from_the_separate_reactants_to_the_saddle_without_tunnelling": {"enthalpy_at_298_K_kJ_per_mol": {"ωB97M-V": 265.6, "PBE0-D3(BJ)": 256.2, "r²SCAN-D4": 253.0, "ωB97M(2)": 267.1, "CCSD(T)": 263.1}, "agreement": "The 5 values agree on its sign. They span 14 kJ/mol, or 5% of ωB97M-V's.", "its_parts_kJ_per_mol": {"ωB97M-V electronic energy": 281.1, "spin–orbit shift": 0.0, "PBE0-D3(BJ) zero-point energy": -14.9, "heating to 298 K": -0.7}, "PBE0-D3(BJ)_entropy_at_298_K_J_per_mol_K": 0, "ωB97M-V_Gibbs_energy_at_1_bar_kJ_per_mol": {"298 K": 265, "500 K": 265, "700 K": 265}, "D3(BJ)_dispersion's_part_of_PBE0's_value_kJ_per_mol": -0.9}, "saddle_in_PBE0-D3(BJ)": {"imaginary_wavenumber_cm⁻¹": 1093, "breaking": [{"bond": "C–H", "length_Å": 1.69, "order": 0.31}, {"bond": "N–C", "length_Å": 1.548, "order": 0.88}], "forming": [{"bond": "N–H", "length_Å": 1.155, "order": 0.56}], "moving_hydrogen's_intrinsic_charge_e": 0.27, "centre's_intrinsic_charge_e": 1.2, "atoms_Å": "Zn 0.000 0.000 0.000; C -0.448 -0.770 -1.693; H -1.246 -1.507 -1.582; H 0.419 -1.267 -2.131; H -0.788 0.004 -2.383; C 0.920 3.124 2.073; C 1.559 1.871 1.580; N 0.352 0.903 1.616; C 0.335 0.132 2.867; H 0.871 3.930 1.344; H 1.278 3.486 3.035; H -0.207 1.884 1.858; H 1.928 1.907 0.547; H 2.349 1.441 2.201; H 0.407 0.837 3.701; H -0.597 -0.426 2.964; H 1.171 -0.567 2.919"}}, "rates": {"method": "Transition-state theory for this one path, with no tunnelling or recrossing. It's capped where the step or its reverse would outrun the collisions of hard spheres 5 Å across. It's the forward rate alone, in the high-pressure limit, so a small molecule at a reactor's pressure can be far slower, and a surface far faster. The rates aren't checked against measurements, and an error of 10 kJ/mol changes one 8-fold at 300 °C. The methods share their entropies, whose error can be tenfold too, and isn't in the spread.", "200 °C": {"log10_of_the_rate_per_s": {"ωB97M-V": -16.3, "PBE0-D3(BJ)": -15.3, "r²SCAN-D4": -14.9, "ωB97M(2)": -16.5, "CCSD(T)": -16.0}, "spread_across_methods_in_powers_of_ten": 1.6, "in_ωB97M-V": {"set_by": "the saddle", "ΔH_kJ_per_mol": 266, "log10_of_the_prefactor_of_exp(−ΔH/RT)_per_s": 13.0}}, "300 °C": {"log10_of_the_rate_per_s": {"ωB97M-V": -11.1, "PBE0-D3(BJ)": -10.2, "r²SCAN-D4": -10.0, "ωB97M(2)": -11.2, "CCSD(T)": -10.9}, "spread_across_methods_in_powers_of_ten": 1.3, "in_ωB97M-V": {"set_by": "the saddle", "ΔH_kJ_per_mol": 266, "log10_of_the_prefactor_of_exp(−ΔH/RT)_per_s": 13.1}}, "400 °C": {"log10_of_the_rate_per_s": {"ωB97M-V": -7.4, "PBE0-D3(BJ)": -6.7, "r²SCAN-D4": -6.5, "ωB97M(2)": -7.6, "CCSD(T)": -7.2}, "spread_across_methods_in_powers_of_ten": 1.1, "in_ωB97M-V": {"set_by": "the saddle", "ΔH_kJ_per_mol": 266, "log10_of_the_prefactor_of_exp(−ΔH/RT)_per_s": 13.2}}}, "species": [{"species": "ZnMe(NEtMe)", "name": "(ethylmethylamido)(methyl)zinc", "formula": "C4H11NZn", "spin": "singlet", "starts_relaxed": {"by the learned potential": 32, "by DFT, until clearly higher": 1}, "in_PBE0-D3(BJ)": {"bonds_to_the_centre": [{"ligand": "Me", "count": 1, "distances_Å": {"Zn–C": 1.911}, "bond_order": 0.64, "relaxed_force_constant_N_per_m": 242, "ligand's_intrinsic_charge_e": -0.54}, {"ligand": "NEtMe", "count": 1, "distances_Å": {"Zn–N": 1.811}, "bond_order": 0.47, "relaxed_force_constant_N_per_m": 336, "ligand's_intrinsic_charge_e": -0.71}], "angles_degrees": {"C–Zn–N": [179]}, "centre's_charge_e": {"intrinsic": 1.25, "Bader": 0.92}, "dipole_moment_D": 0.24, "highest_filled_level_eV": -5.55, "orbital_gap_eV": 5.24, "zero_point_energy_kJ_per_mol": 380.4, "entropy_at_298_K_J_per_mol_K": 405, "strongest_harmonic_infrared_bands_[cm⁻¹,km/mol]": [[1219, 69], [1281, 76], [2937, 168], [2950, 193], [3088, 61]], "atoms_Å": "Zn 0.000 0.000 0.000; C -0.831 -0.445 -1.662; H -1.747 -1.018 -1.503; H -0.166 -1.036 -2.294; H -1.096 0.463 -2.208; C 1.103 2.687 0.802; C 1.291 1.687 1.923; N 0.778 0.389 1.588; C 0.947 -0.569 2.646; H 1.623 2.361 -0.105; H 1.499 3.666 1.073; H 0.042 2.814 0.565; H 2.364 1.626 2.172; H 0.798 2.072 2.832; H 0.431 -0.261 3.569; H 0.547 -1.546 2.364; H 2.007 -0.715 2.908"}}, {"species": "ZnMe(NHMe)", "name": "methyl(methylamido)zinc", "formula": "C2H7NZn", "spin": "singlet", "starts_relaxed": {"by the learned potential": 24, "by DFT, until clearly higher": 1}, "in_PBE0-D3(BJ)": {"bonds_to_the_centre": [{"ligand": "Me", "count": 1, "distances_Å": {"Zn–C": 1.91}, "bond_order": 0.64, "relaxed_force_constant_N_per_m": 243, "ligand's_intrinsic_charge_e": -0.55}, {"ligand": "NHMe", "count": 1, "distances_Å": {"Zn–N": 1.801}, "bond_order": 0.5, "relaxed_force_constant_N_per_m": 352, "ligand's_intrinsic_charge_e": -0.71}], "angles_degrees": {"C–Zn–N": [180]}, "centre's_charge_e": {"intrinsic": 1.25, "Bader": 0.93}, "dipole_moment_D": 0.23, "highest_filled_level_eV": -5.9, "orbital_gap_eV": 5.51, "zero_point_energy_kJ_per_mol": 232.3, "entropy_at_298_K_J_per_mol_K": 358, "strongest_harmonic_infrared_bands_[cm⁻¹,km/mol]": [[334, 70], [655, 55], [708, 58], [1146, 106], [2982, 139]], "atoms_Å": "Zn 0.000 0.000 0.000; C -1.491 -1.186 -0.136; H -1.449 -1.948 0.646; H -1.496 -1.698 -1.101; H -2.434 -0.647 -0.031; C 1.835 2.104 -0.841; N 1.405 1.120 0.124; H 2.849 1.917 -1.218; H 1.819 3.127 -0.441; H 1.175 2.101 -1.711; H 1.995 1.100 0.939"}}, {"species": "C2H4", "name": "ethylene", "formula": "C2H4", "smiles": "C=C", "spin": "singlet"}], "run_times": ["search over shapes, conformers and spins, with the learned potential OrbMol-v2, 3 runs (6 to 17 atoms): 14 to 44 s each on 4 vCPUs (AMD EPYC).", "PBE0-D3(BJ) relaxations and vibrations, in the DFT code (17 atoms): 120 s on 8 vCPUs (AMD EPYC).", "single points in four functionals, with PBE0's charges and bond orders, in the DFT code, 2 runs (17 atoms): 71 to 87 s each on 8 vCPUs (AMD EPYC).", "PBE0-D3(BJ) relaxations and vibrations, in the DFT code, 2 runs (6 to 11 atoms): 10 to 110 s each on 4 vCPUs (AMD EPYC).", "single points in four functionals, with PBE0's charges and bond orders, in the DFT code, 2 runs (6 to 11 atoms): 17 to 75 s each on 4 vCPUs (AMD EPYC).", "CCSD(T) in a triple-zeta basis, and MP2 in a quadruple-zeta one, in the DFT code, 3 runs (11 to 17 atoms): 34 to 223 s each on 16 vCPUs (AMD EPYC).", "CCSD(T) in a triple-zeta basis, and MP2 in a quadruple-zeta one, in the DFT code (6 atoms): 5 s on 4 vCPUs (AMD EPYC).", "search for the saddle point, with the learned potential OrbMol-v2 (17 atoms): 282 s on 4 vCPUs (AMD EPYC).", "PBE0-D3(BJ) saddle search and vibrations, in the DFT code (17 atoms): 106 s on 8 vCPUs (AMD EPYC)."]}